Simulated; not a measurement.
{"material": "Pd(001) on CaZrO₃(001) (orthorhombic perovskite structure)", "family": "metal films on oxides and halides", "design": {"metal": "Pd(001)", "substrate": "CaZrO3(001)"}, "interface": "Pd(001) on CaZrO₃(001) (orthorhombic perovskite structure)", "metal_structure": "fcc", "model": "A clean film on a clean face, at 0 K. It is strained to a common cell with at least six of its atoms to a layer, and never to a smaller one or a multiple of that, even where the two lattices match, so it usually meets the face at many different sites. The work of adhesion is the work to part them, or twice the metal's surface energy if that is less. The contact angle follows from it by the Young–Dupré equation.", "method": "r²SCAN+rVV10 with PAW at 450 eV, in the DFT code. The learned potential PET-MAD searched for the face's reconstruction and the film's placing, and DFT relaxed the lowest that it found, with the ceramic's lower half held and the film's outer layers rigid. There is no dipole correction. Each material's crystal and surface energy, and an insulator's band edges, were calculated once beforehand, and aren't among this design's timed runs.", "check_against_measurements": {"summary": "The work of adhesion was compared with published wetting, mostly read at second hand (Harding 1970, Ogino 1973, Li 1992, Gladkikh 2015, and others). Nearly all is of liquid drops, whose works were divided by 0.78, the median ratio of the liquids' measured tensions to the calculated surface energies. On 46 pairs, changes were 0.73 J/m² off, against 0.84 for predicting none, but changes of substrate alone were no better than predicting none, and Fe, Co and Ni on silica came out about 1 J/m² too low. So the least change is supported only for a change of metal. A single contact angle, fitted to all pairs, does better, at 0.60. Pairs that reacted in the laboratory were left out, though some are allowed here, such as Ti on MgO. The angle was not scored, and the height and the barrier are unchecked. Three pairs that were found later, on Y₂O₃ and BaTiO₃, were missed by 0.4 to 0.6 J/m², and leave those figures nearly as they are. Only 16 of the listed crystals were compared, so the rest are unchecked, as are films of Sb, Bi and compounds.", "properties": {"work of adhesion": {"bar": "missed, with an error in a change of 0.73 J/m² where at most 0.45 was allowed, and 73% of signs right where 80% were needed", "least_change_taken_as_resolved": "0.8 J/m²"}}, "failed": {"a work of adhesion's change between two substrates": "an error in a change of 0.68 J/m², against a bar of 0.45 and 0.60 for predicting no change"}}, "work_of_adhesion_J_per_m2": 1.38, "work_to_part_J_per_m2": 1.38, "work_to_part_before_sides_relax_J_per_m2": 1.67, "work_to_part_by_PET_MAD_J_per_m2": 0.96, "given_back_as_sides_relax_J_per_m2": {"film": 0.06, "ceramic": 0.22}, "contact_angle_degrees": 110, "metal_surface_energy_J_per_m2": 2.1, "ceramic_surface_energy_mean_of_both_faces_J_per_m2": 1.5, "first_layer_above_highest_ceramic_atom_angstrom": 1.92, "first_layer_to_nearest_ceramic_atom": {"Pd–O": {"least_angstrom": 2.1, "mean_angstrom": 2.62, "film_atoms": 12, "film_atoms_near_the_least": 6, "near_means_within_angstrom": 0.35}, "Pd–Ca": {"least_angstrom": 2.74, "mean_angstrom": 3.33, "film_atoms": 12, "film_atoms_near_the_least": 2, "near_means_within_angstrom": 0.35}, "Pd–Zr": {"least_angstrom": 2.94, "mean_angstrom": 3.55, "film_atoms": 12, "film_atoms_near_the_least": 4, "near_means_within_angstrom": 0.35}}, "in_the_top_angstrom_of_a_cell_of_the_bare_face": "4 O, 2 Ca and 2 Zr", "area_angstrom2": 92.0, "film_principal_strains": [0.0267, -0.0141], "angle_as_laid_between_film_shortest_in_plane_bond_and_face_shortest_repeat_degrees": 46.2, "k_mesh": [3, 2, 1], "electron_barrier_with_HSE06_edges_eV": 2.54, "ceramic_HSE06_gap_on_its_mesh_eV": 5.66, "barrier_range_over_the_middle_atoms_eV": 0.49, "barrier_definition": "The bulk's HSE06 conduction edge, lined up on the electrostatic potential at the slab's middle atoms, less the slab's r²SCAN+rVV10 Fermi level. The range is the span of those atoms' line-ups. That span is between single sites of a thin, relaxed slab, and isn't the mean's error. In 173 test designs the innermost atoms alone moved the mean by at most about 0.25 eV.", "bulk_HSE06_and_r2SCAN_edges_seconds_on_16_CPUs": 69, "crystals": ["CaZrO₃ is indexed in Pnma, with a = 5.755 Å, b = 7.991 Å, c = 5.565 Å, as DFT relaxed it. It started from the Crystallography Open Database's entry 1532747, which PET-MAD relaxed first."], "structure_relaxed_by_PET_MAD": {"cell_angstrom": [[0.0, 7.991, 0.0], [-11.511, 0.0, 0.0], [0.0, 0.0, 28.824]], "elements": ["O", "O", "O", "O", "O", "O", "Ca", "Ca", "Zr", "Zr", "Zr", "Zr", "Ca", "Ca", "O", "O", "O", "O", "O", "O", "O", "O", "O", "O", "O", "O", "Ca", "Ca", "Zr", "Zr", "Zr", "Zr", "Ca", "Ca", "O", "O", "O", "O", "O", "O", "O", "O", "O", "O", "O", "O", "Ca", "Ca", "Zr", "Zr", "Zr", "Zr", "Ca", "Ca", "O", "O", "O", "O", "O", "O", "O", "O", "O", "O", "O", "O", "Ca", "Ca", "Zr", "Zr", "Zr", "Zr", "Ca", "Ca", "O", "O", "O", "O", "O", "O", "Pd", "Pd", "Pd", "Pd", "Pd", "Pd", "Pd", "Pd", "Pd", "Pd", "Pd", "Pd", "Pd", "Pd", "Pd", "Pd", "Pd", "Pd", "Pd", "Pd", "Pd", "Pd", "Pd", "Pd", "Pd", "Pd", "Pd", "Pd", "Pd", "Pd", "Pd", "Pd", "Pd", "Pd", "Pd", "Pd", "Pd", "Pd", "Pd", "Pd", "Pd", "Pd", "Pd", "Pd", "Pd", "Pd", "Pd", "Pd"], "positions_angstrom": [[-0.846, 3.932, 5.5], [-6.602, 3.932, 5.5], [-0.846, 0.064, 5.5], [-6.602, 0.064, 5.5], [-3.098, 5.993, 5.687], [-8.854, 5.993, 5.687], [-5.513, 1.998, 6.229], [-11.269, 1.998, 6.229], [-2.593, 7.918, 6.335], [-8.348, 7.918, 6.335], [-2.593, 4.067, 6.335], [-8.348, 4.067, 6.335], [-11.211, 5.993, 6.01], [-5.456, 5.993, 6.01], [-3.128, 1.997, 6.313], [-8.883, 1.997, 6.313], [-4.534, 4.354, 7.431], [-10.289, 4.354, 7.431], [-4.534, 7.632, 7.431], [-10.289, 7.632, 7.431], [-1.828, 4.357, 8.133], [-7.583, 4.357, 8.133], [-1.828, 7.628, 8.133], [-7.583, 7.628, 8.133], [-0.276, 1.998, 8.465], [-6.031, 1.998, 8.465], [-3.182, 5.993, 9.084], [-8.938, 5.993, 9.084], [-5.693, 0.003, 9.065], [-11.448, 0.003, 9.065], [-5.693, 3.992, 9.065], [-11.448, 3.992, 9.065], [-2.555, 1.997, 9.221], [-8.31, 1.997, 9.221], [-5.532, 5.993, 9.666], [-11.287, 5.993, 9.666], [-4.026, 3.535, 10.206], [-9.781, 3.535, 10.206], [-4.026, 0.461, 10.206], [-9.781, 0.461, 10.206], [-1.158, 3.509, 10.775], [-6.914, 3.518, 10.793], [-1.157, 0.485, 10.775], [-6.914, 0.481, 10.792], [-2.634, 5.992, 11.319], [-8.387, 5.994, 11.343], [-5.472, 1.998, 11.86], [-11.208, 1.997, 11.832], [-2.833, 0.01, 11.905], [-8.574, 0.007, 11.943], [-2.831, 3.985, 11.904], [-8.575, 3.989, 11.944], [-0.284, 5.998, 11.925], [-6.028, 5.992, 11.958], [-3.143, 1.997, 12.488], [-8.881, 1.999, 12.532], [-4.666, 4.373, 12.918], [-10.445, 4.38, 12.907], [-4.669, 7.617, 12.915], [-10.443, 7.613, 12.908], [-1.68, 4.338, 13.563], [-7.397, 4.362, 13.602], [-1.673, 7.635, 13.553], [-7.4, 7.633, 13.606], [-0.2, 1.997, 14.263], [-5.954, 2.0, 14.314], [-2.705, 5.991, 14.883], [-8.354, 5.994, 14.978], [-5.517, 7.984, 14.702], [-11.356, 7.966, 14.658], [-5.522, 4.004, 14.7], [-11.352, 4.02, 14.658], [-2.554, 2.007, 14.7], [-8.329, 1.991, 14.793], [-5.746, 5.995, 15.242], [-0.259, 5.992, 15.213], [-3.701, 3.833, 15.517], [-9.523, 3.915, 15.504], [-3.691, 0.166, 15.506], [-9.526, 0.073, 15.504], [-2.671, 0.042, 17.339], [-2.67, 3.975, 17.343], [-4.701, 2.005, 17.492], [-6.621, 0.046, 17.494], [-4.758, 6.002, 17.409], [-6.62, 3.964, 17.496], [-8.459, 2.007, 17.681], [-10.365, 0.051, 17.433], [-8.472, 6.001, 17.742], [-10.364, 3.967, 17.433], [-0.78, 2.008, 17.363], [-0.765, 6.004, 17.318], [-0.846, -0.0, 19.33], [-0.845, 4.014, 19.331], [-2.705, 2.006, 19.405], [-4.61, -0.003, 19.404], [-2.715, 6.002, 19.336], [-4.61, 4.016, 19.405], [-6.518, 2.006, 19.481], [-8.507, 0.016, 19.512], [-6.52, 6.002, 19.487], [-8.507, 3.996, 19.513], [-10.484, 2.005, 19.456], [-10.489, 6.001, 19.458], [-2.736, 0.009, 21.378], [-2.736, 4.005, 21.378], [-4.655, 2.007, 21.378], [-6.573, 0.009, 21.378], [-4.655, 6.002, 21.378], [-6.573, 4.005, 21.378], [-8.492, 2.007, 21.378], [-10.41, 0.009, 21.378], [-8.492, 6.002, 21.378], [-10.41, 4.005, 21.378], [-0.818, 2.007, 21.378], [-0.818, 6.002, 21.378], [-0.818, 0.009, 23.324], [-0.818, 4.005, 23.324], [-2.736, 2.007, 23.324], [-4.655, 0.009, 23.324], [-2.736, 6.002, 23.324], [-4.655, 4.005, 23.324], [-6.573, 2.007, 23.324], [-8.492, 0.009, 23.324], [-6.573, 6.002, 23.324], [-8.492, 4.005, 23.324], [-10.41, 2.007, 23.324], [-10.41, 6.002, 23.324]]}, "structure_relaxed_by_DFT": {"cell_angstrom": [[0.0, 7.991, 0.0], [-11.511, 0.0, 0.0], [0.0, 0.0, 28.824]], "elements": ["O", "O", "O", "O", "O", "O", "Ca", "Ca", "Zr", "Zr", "Zr", "Zr", "Ca", "Ca", "O", "O", "O", "O", "O", "O", "O", "O", "O", "O", "O", "O", "Ca", "Ca", "Zr", "Zr", "Zr", "Zr", "Ca", "Ca", "O", "O", "O", "O", "O", "O", "O", "O", "O", "O", "O", "O", "Ca", "Ca", "Zr", "Zr", "Zr", "Zr", "Ca", "Ca", "O", "O", "O", "O", "O", "O", "O", "O", "O", "O", "O", "O", "Ca", "Ca", "Zr", "Zr", "Zr", "Zr", "Ca", "Ca", "O", "O", "O", "O", "O", "O", "Pd", "Pd", "Pd", "Pd", "Pd", "Pd", "Pd", "Pd", "Pd", "Pd", "Pd", "Pd", "Pd", "Pd", "Pd", "Pd", "Pd", "Pd", "Pd", "Pd", "Pd", "Pd", "Pd", "Pd", "Pd", "Pd", "Pd", "Pd", "Pd", "Pd", "Pd", "Pd", "Pd", "Pd", "Pd", "Pd", "Pd", "Pd", "Pd", "Pd", "Pd", "Pd", "Pd", "Pd", "Pd", "Pd", "Pd", "Pd"], "positions_angstrom": [[-0.846, 3.932, 5.5], [-6.602, 3.932, 5.5], [-0.846, 0.064, 5.5], [-6.602, 0.064, 5.5], [-3.098, 5.993, 5.687], [-8.854, 5.993, 5.687], [-5.513, 1.998, 6.229], [-11.269, 1.998, 6.229], [-2.593, 7.918, 6.335], [-8.348, 7.918, 6.335], [-2.593, 4.067, 6.335], [-8.348, 4.067, 6.335], [-11.211, 5.993, 6.01], [-5.456, 5.993, 6.01], [-3.128, 1.997, 6.313], [-8.883, 1.997, 6.313], [-4.534, 4.354, 7.431], [-10.289, 4.354, 7.431], [-4.534, 7.632, 7.431], [-10.289, 7.632, 7.431], [-1.828, 4.357, 8.133], [-7.583, 4.357, 8.133], [-1.828, 7.628, 8.133], [-7.583, 7.628, 8.133], [-0.276, 1.998, 8.465], [-6.031, 1.998, 8.465], [-3.182, 5.993, 9.084], [-8.938, 5.993, 9.084], [-5.693, 0.003, 9.065], [-11.448, 0.003, 9.065], [-5.693, 3.992, 9.065], [-11.448, 3.992, 9.065], [-2.555, 1.997, 9.221], [-8.31, 1.997, 9.221], [-5.532, 5.993, 9.666], [-11.287, 5.993, 9.666], [-4.026, 3.535, 10.206], [-9.781, 3.535, 10.206], [-4.026, 0.461, 10.206], [-9.781, 0.461, 10.206], [-1.151, 3.511, 10.779], [-6.911, 3.511, 10.789], [-1.152, 0.484, 10.778], [-6.911, 0.484, 10.789], [-2.636, 5.993, 11.321], [-8.385, 5.993, 11.338], [-5.468, 1.997, 11.847], [-11.2, 1.997, 11.815], [-2.835, 0.011, 11.893], [-8.573, 0.005, 11.923], [-2.835, 3.984, 11.893], [-8.574, 3.99, 11.923], [-0.295, 5.993, 11.906], [-6.029, 5.993, 11.961], [-3.141, 1.998, 12.484], [-8.885, 1.998, 12.521], [-4.654, 4.385, 12.92], [-10.44, 4.392, 12.89], [-4.654, 7.601, 12.92], [-10.44, 7.594, 12.89], [-1.681, 4.342, 13.557], [-7.388, 4.372, 13.584], [-1.68, 7.642, 13.555], [-7.389, 7.614, 13.585], [-0.195, 1.997, 14.287], [-5.967, 1.998, 14.277], [-2.732, 5.993, 14.844], [-8.358, 5.993, 14.932], [-5.528, 7.994, 14.684], [-11.35, 7.954, 14.625], [-5.529, 3.993, 14.684], [-11.349, 4.032, 14.625], [-2.54, 1.999, 14.686], [-8.347, 1.996, 14.754], [-5.709, 5.993, 15.217], [-0.278, 5.993, 15.212], [-3.696, 3.804, 15.497], [-9.518, 3.926, 15.454], [-3.693, 0.19, 15.494], [-9.518, 0.068, 15.454], [-2.68, 0.028, 17.331], [-2.68, 3.983, 17.333], [-4.745, 2.007, 17.39], [-6.626, 0.038, 17.432], [-4.783, 6.002, 17.349], [-6.627, 3.975, 17.433], [-8.449, 2.006, 17.595], [-10.364, 0.053, 17.395], [-8.468, 6.002, 17.671], [-10.363, 3.959, 17.396], [-0.789, 2.006, 17.37], [-0.786, 6.001, 17.324], [-0.841, 0.001, 19.306], [-0.841, 4.012, 19.307], [-2.727, 2.006, 19.344], [-4.626, 0.004, 19.34], [-2.734, 6.002, 19.294], [-4.626, 4.009, 19.34], [-6.526, 2.006, 19.418], [-8.496, 0.023, 19.438], [-6.527, 6.002, 19.425], [-8.496, 3.99, 19.438], [-10.458, 2.006, 19.396], [-10.475, 6.002, 19.394], [-2.736, 0.009, 21.297], [-2.736, 4.004, 21.297], [-4.654, 2.007, 21.297], [-6.573, 0.009, 21.297], [-4.654, 6.002, 21.297], [-6.573, 4.004, 21.297], [-8.491, 2.007, 21.297], [-10.41, 0.009, 21.297], [-8.491, 6.002, 21.297], [-10.41, 4.004, 21.297], [-0.818, 2.007, 21.297], [-0.818, 6.002, 21.297], [-0.818, 0.009, 23.243], [-0.818, 4.004, 23.243], [-2.736, 2.007, 23.243], [-4.654, 0.009, 23.243], [-2.736, 6.002, 23.243], [-4.654, 4.004, 23.243], [-6.573, 2.007, 23.243], [-8.491, 0.009, 23.243], [-6.573, 6.002, 23.243], [-8.491, 4.004, 23.243], [-10.41, 2.007, 23.243], [-10.41, 6.002, 23.243]]}, "run_times": ["search of a film's placings with PET-MAD (128 atoms): 137 s on 16 vCPUs (AMD EPYC).", "r²SCAN+rVV10 relaxation of a slab, 5 runs (48 to 128 atoms): 38 to 324 s each on 16 vCPUs (AMD EPYC).", "r²SCAN+rVV10 levels of a slab (128 atoms): 92 s on 16 vCPUs (AMD EPYC)."]}